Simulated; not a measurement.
{"material": "amorphous SiO₂/largely crystalline HfO₂ with an oxide layer of 50% Lu and 50% V", "family": "dipole layers between amorphous silica and largely crystalline hafnia", "design": {"dopant": "V", "codopant": "Lu", "share": 50}, "added_cations_1e14_per_cm2": {"Lu": 3.63, "V": 3.63}, "method": "Learned potentials made this structure. NEP89 quenched the two films, and PET-MAD relaxed them, and then, with every mass set to 25 u, melted the middle of the stack at 5000 K, held it at 3200 K for 4.5 ps, cooled it to 1400 K in 9 ps and then to 100 K, and relaxed it. r²SCAN at 500 eV (PAW, Γ point, dipole correction) then relaxed it for up to 12 steps, towards 0.12 eV/Å. Atoms tagged 0 stayed where the potentials put them, and those tagged 2 moved as one body. The undoped stacks' and crystalline oxides' values were calculated beforehand in the DFT code, with the same PAW files. A threshold shift is the vacuum step of a blank, which is the same stack with a layer of HfO₂, less this stack's.", "check_against_measurements": "This method missed its check: for six elements, differences between mean shifts were 0.32 V off, where 0.25 was allowed and predicting no change gives 0.44. That supports a large change's direction, and not its size. The other quantities are unchecked. No measured shift was compared for Lu. No measured shift was compared for V.", "limits": "There is no silicon channel, gate metal or fixed charge, and the layer was put at the interface by hand. The potentials have no explicit long-range electrostatics. PET-MAD's energies favour large dipoles more than r²SCAN's do, so it probably exaggerates differences between layers. The slab's free faces can set its gap. The melt's height is fixed by an assumed volume for each oxide, which the added thickness mostly repeats.", "note": "This is one small glass. Its step scatters from glass to glass by 0.6 to 1.2 V, depending on the layer, so only the mean of many is a prediction. A state's shares are as the DFT code divides it among the atoms, and another division would give other shares.", "zero_of_the_shifts": "The blank only adds HfO₂ to HfO₂, which should shift nothing, yet its vacuum step lies 0.26 ± 0.05 V from that of the stack with no layer, for an unknown cause. So the zero of these shifts is unsure by about that much, and those from the blank were mostly more negative than the measured ones. This layer's mean shift is negative from the blank and positive from the stack with no layer, so the calculation doesn't show which way it moves a threshold.", "threshold_shift_of_all_cells_V": {"mean": -0.132, "standard_error": 0.076, "cells": 128, "mean_from_the_stack_with_no_layer": 0.132}, "r2SCAN": {"vacuum_step_hafnia_less_silica_eV": -0.467, "slab_gap_eV": 2.072, "highest_filled_state_shares": {"Si": 0.0, "O": 0.93, "Hf": 0.05, "V": 0.0, "Lu": 0.02}, "lowest_empty_state_shares": {"Si": 0.0, "O": 0.27, "Hf": 0.02, "V": 0.7, "Lu": 0.01}, "threshold_shift_V": -0.926, "largest_force_left_eV_per_angstrom": 0.167, "dopants": {"Lu": {"effective_coordination_number": 4.69, "oxygen_bond_angstrom": 2.159, "share_of_its_oxygens_on_Si": 0.06, "share_of_its_oxygens_on_Hf": 0.69}, "V": {"effective_coordination_number": 3.84, "oxygen_bond_angstrom": 1.707, "share_of_its_oxygens_on_Si": 0.07, "share_of_its_oxygens_on_Hf": 0.53}}, "Si_O_Si_bridges": 47, "oxygens_on_one_Si": 2, "O_O_bonds": 0}, "structure_from_the_learned_potentials": {"cell_angstrom": [10.5, 10.5, 30.0], "elements": "Si O O O O O O O O O Si Si O Si O O O O O Si O O Si Si Si O O Si O O O O O Si Si Si Si O O O Si O Si O O Si O Si O O O O O O O Si Si O O Si O Si Si O O Si O O O O O Si Hf Hf O Hf Hf O O O Hf O Hf O O O O O O O O O O O Hf Hf O O O O O O O O O O O Hf O O O Hf O Hf Hf O Hf O O Hf O Hf Hf O O Hf O O Hf O O Hf Hf O Hf O O O Hf O Hf O O Hf O O O V O V O Lu O O V O O V O O Lu O O O O O Lu Lu", "tags": "010010000000111110100001100110100011110101010110101010110010011000011110111212122212222222211122112221121221121212111212122211122111212111121221111111111111111111111111", "positions_angstrom": [[1.001, 0.464, 6.456], [0.754, 9.289, 10.202], [0.733, 9.462, 5.83], [10.414, 1.648, 6.115], [2.694, 8.688, 11.961], [9.079, 9.995, 8.794], [3.467, 5.588, 7.669], [7.79, 6.24, 5.468], [2.524, 7.428, 5.843], [0.857, 7.606, 7.781], [3.625, 1.691, 6.92], [9.263, 5.832, 6.051], [9.407, 1.888, 12.479], [4.199, 9.174, 11.716], [8.853, 10.152, 16.148], [7.58, 3.823, 12.382], [7.269, 6.475, 11.882], [1.061, 4.887, 8.018], [6.275, 5.165, 16.875], [0.24, 6.236, 8.411], [2.949, 3.075, 7.407], [9.174, 3.035, 8.148], [0.988, 7.881, 6.179], [8.088, 5.132, 11.578], [2.3, 4.087, 11.369], [4.939, 6.402, 5.52], [7.831, 2.153, 6.09], [0.327, 1.549, 11.775], [10.441, 6.573, 9.943], [4.55, 7.909, 7.601], [4.876, 1.575, 10.68], [6.599, 3.22, 8.148], [0.977, 0.293, 8.062], [2.572, 4.368, 8.281], [7.93, 2.297, 11.928], [0.051, 10.434, 9.299], [0.238, 6.372, 11.503], [7.409, 8.911, 10.634], [10.41, 6.859, 5.459], [5.318, 8.119, 12.168], [3.802, 6.824, 6.635], [7.887, 2.259, 10.308], [9.294, 2.764, 6.524], [8.042, 4.776, 9.974], [5.089, 1.95, 6.252], [6.478, 7.652, 11.149], [2.775, 4.0, 9.829], [7.906, 3.385, 9.125], [1.362, 2.797, 11.79], [3.947, 0.714, 8.154], [4.418, 10.436, 12.724], [9.305, 6.053, 7.675], [0.004, 1.245, 10.23], [6.349, 5.993, 7.63], [1.574, 5.511, 11.591], [5.164, 1.376, 12.301], [7.565, 9.588, 9.124], [6.233, 4.165, 5.694], [0.35, 7.811, 12.292], [6.339, 5.727, 6.024], [6.504, 0.295, 8.898], [4.946, 0.488, 9.425], [1.159, 9.138, 11.75], [2.498, 0.951, 6.008], [7.126, 8.416, 8.105], [6.422, 2.822, 6.561], [9.533, 4.225, 5.799], [9.577, 5.458, 12.144], [5.688, 7.042, 9.884], [3.562, 4.167, 12.345], [4.437, 9.622, 10.174], [5.906, 7.376, 8.336], [9.013, 2.823, 20.358], [5.564, 2.87, 20.547], [9.108, 7.051, 15.183], [8.816, 7.061, 24.113], [5.344, 8.19, 20.377], [1.813, 8.315, 22.528], [3.477, 9.453, 20.819], [1.816, 0.34, 22.723], [3.565, 9.727, 23.012], [5.315, 8.315, 22.53], [3.651, 5.383, 19.314], [0.069, 5.911, 24.536], [3.565, 3.104, 24.483], [8.816, 5.588, 22.727], [0.066, 8.351, 24.485], [5.314, 3.064, 22.527], [7.062, 3.103, 24.482], [7.065, 8.353, 24.488], [3.567, 0.664, 24.537], [8.361, 9.302, 18.634], [0.03, 4.31, 20.92], [3.676, 6.937, 20.675], [3.566, 4.476, 23.012], [0.066, 9.726, 23.015], [0.145, 9.286, 20.871], [1.831, 6.102, 19.155], [0.066, 3.103, 24.481], [7.065, 0.664, 24.541], [1.816, 3.066, 22.527], [0.635, 0.107, 17.678], [6.174, 1.726, 17.702], [3.566, 5.913, 24.539], [7.124, 7.028, 20.37], [8.815, 8.315, 22.53], [5.318, 0.34, 22.722], [6.892, 0.358, 19.075], [10.319, 6.961, 20.145], [5.314, 5.59, 22.723], [2.485, 1.821, 18.999], [7.065, 9.726, 23.017], [5.429, 9.399, 18.755], [1.817, 7.06, 24.11], [5.056, 3.242, 17.026], [3.351, 4.242, 17.631], [8.539, 8.106, 16.699], [8.815, 0.339, 22.727], [8.644, 6.623, 18.13], [5.316, 1.811, 24.11], [7.093, 4.327, 20.898], [8.815, 1.811, 24.112], [5.315, 7.061, 24.113], [7.064, 5.914, 24.536], [0.006, 1.597, 20.761], [1.524, 2.74, 20.444], [2.16, 2.764, 14.69], [0.066, 0.664, 24.537], [1.817, 1.813, 24.11], [0.497, 5.023, 16.852], [8.654, 4.209, 18.881], [1.729, 7.898, 20.44], [7.064, 4.477, 23.012], [2.318, 8.765, 18.553], [0.067, 4.476, 23.011], [3.546, 3.983, 20.788], [7.022, 9.546, 20.889], [7.307, 1.764, 20.541], [8.845, 8.341, 20.343], [1.818, 5.591, 22.72], [7.127, 5.46, 19.082], [3.562, 8.354, 24.482], [8.815, 3.065, 22.528], [10.395, 5.358, 18.774], [2.247, 5.368, 14.369], [5.022, 1.105, 20.038], [4.556, 4.119, 15.158], [5.482, 6.738, 16.836], [10.232, 2.082, 16.219], [1.478, 9.221, 17.114], [5.218, 6.697, 18.662], [0.515, 6.32, 15.328], [5.474, 4.097, 18.952], [3.711, 1.732, 16.548], [3.242, 4.038, 14.124], [0.579, 3.416, 18.797], [6.574, 7.979, 16.36], [9.59, 0.858, 17.106], [6.781, 1.305, 12.479], [4.061, 6.865, 16.128], [1.703, 2.983, 17.081], [2.446, 9.672, 15.812], [0.955, 0.14, 12.443], [4.498, 2.182, 13.491], [0.399, 7.972, 16.745], [8.754, 1.449, 18.483], [3.611, 0.093, 18.967], [3.248, 0.943, 14.713]]}, "structure_after_r2SCAN": {"cell_angstrom": [10.5, 10.5, 30.0], "elements": "Si O O O O O O O O O Si Si O Si O O O O O Si O O Si Si Si O O Si O O O O O Si Si Si Si O O O Si O Si O O Si O Si O O O O O O O Si Si O O Si O Si Si O O Si O O O O O Si Hf Hf O Hf Hf O O O Hf O Hf O O O O O O O O O O O Hf Hf O O O O O O O O O O O Hf O O O Hf O Hf Hf O Hf O O Hf O Hf Hf O O Hf O O Hf O O Hf Hf O Hf O O O Hf O Hf O O Hf O O O V O V O Lu O O V O O V O O Lu O O O O O Lu Lu", "tags": "010010000000111110100001100110100011110101010110101010110010011000011110111212122212222222211122112221121221121212111212122211122111212111121221111111111111111111111111", "positions_angstrom": [[1.001, 0.464, 6.456], [0.748, 9.27, 10.187], [0.733, 9.462, 5.83], [10.414, 1.648, 6.115], [2.705, 8.79, 12.0], [9.079, 9.995, 8.794], [3.467, 5.588, 7.669], [7.79, 6.24, 5.468], [2.524, 7.428, 5.843], [0.857, 7.606, 7.781], [3.625, 1.691, 6.92], [9.263, 5.832, 6.051], [9.527, 2.031, 12.456], [4.201, 9.313, 11.768], [9.361, 11.494, 15.95], [7.544, 3.796, 12.351], [7.093, 6.436, 11.888], [1.061, 4.887, 8.018], [6.592, 6.398, 16.409], [0.24, 6.236, 8.411], [2.949, 3.075, 7.407], [9.174, 3.035, 8.148], [0.988, 7.881, 6.179], [7.977, 5.14, 11.565], [2.355, 4.048, 11.405], [4.939, 6.402, 5.52], [7.831, 2.153, 6.09], [0.415, 1.534, 11.788], [10.524, 6.531, 9.959], [4.55, 7.909, 7.601], [4.974, 1.66, 10.622], [6.599, 3.22, 8.148], [0.977, 0.293, 8.062], [2.572, 4.368, 8.281], [8.02, 2.303, 11.907], [0.057, 10.44, 9.308], [0.2, 6.318, 11.541], [7.404, 8.891, 10.625], [10.41, 6.859, 5.459], [5.297, 8.219, 12.193], [3.802, 6.824, 6.635], [7.976, 2.259, 10.285], [9.294, 2.764, 6.524], [7.975, 4.789, 9.956], [5.089, 1.95, 6.252], [6.413, 7.685, 11.161], [2.749, 4.012, 9.837], [7.906, 3.385, 9.125], [1.625, 2.637, 11.871], [3.947, 0.714, 8.154], [4.46, 10.616, 12.688], [9.305, 6.053, 7.675], [0.08, 1.259, 10.234], [6.349, 5.993, 7.63], [1.4, 5.295, 11.73], [5.328, 1.441, 12.235], [7.565, 9.588, 9.124], [6.233, 4.165, 5.694], [0.43, 7.763, 12.286], [6.339, 5.727, 6.024], [6.504, 0.295, 8.898], [4.958, 0.524, 9.426], [1.151, 9.13, 11.738], [2.498, 0.951, 6.008], [7.126, 8.416, 8.105], [6.422, 2.822, 6.561], [9.533, 4.225, 5.799], [9.426, 5.561, 12.124], [5.632, 7.088, 9.88], [3.67, 4.439, 12.245], [4.42, 9.693, 10.2], [5.906, 7.376, 8.336], [9.556, 4.249, 20.206], [6.09, 4.337, 20.382], [9.947, 8.582, 15.004], [9.351, 8.531, 23.95], [5.854, 9.663, 20.206], [2.348, 9.785, 22.365], [4.073, 10.921, 20.664], [2.351, 1.81, 22.56], [4.1, 11.197, 22.849], [5.85, 9.785, 22.367], [4.186, 6.774, 19.05], [0.604, 7.381, 24.373], [4.1, 4.574, 24.32], [9.351, 7.058, 22.563], [0.6, 9.821, 24.322], [5.849, 4.534, 22.364], [7.596, 4.573, 24.319], [7.6, 9.823, 24.325], [4.102, 2.134, 24.374], [8.89, 10.659, 18.412], [0.545, 5.776, 20.771], [4.237, 8.363, 20.396], [4.101, 5.946, 22.849], [0.6, 11.196, 22.851], [0.7, 10.699, 20.685], [2.34, 7.434, 19.02], [0.601, 4.573, 24.318], [7.6, 2.134, 24.378], [2.351, 4.536, 22.364], [1.216, 1.5, 17.438], [6.873, 3.073, 17.32], [4.101, 7.383, 24.376], [7.643, 8.494, 20.167], [9.35, 9.785, 22.367], [5.852, 1.81, 22.559], [7.424, 1.803, 18.863], [10.792, 8.405, 19.885], [5.849, 7.06, 22.56], [2.909, 3.217, 18.916], [7.6, 11.196, 22.853], [5.959, 10.82, 18.566], [2.352, 8.53, 23.947], [5.587, 4.482, 16.816], [3.866, 5.499, 17.44], [9.02, 9.45, 16.471], [9.35, 1.809, 22.564], [9.056, 7.924, 17.825], [5.851, 3.281, 23.947], [7.573, 5.806, 20.738], [9.35, 3.281, 23.949], [5.85, 8.531, 23.949], [7.599, 7.384, 24.373], [0.546, 3.06, 20.69], [2.019, 4.238, 20.316], [2.558, 3.778, 14.714], [0.601, 2.134, 24.374], [2.352, 3.283, 23.947], [1.102, 6.381, 16.643], [9.16, 5.637, 18.743], [2.226, 9.259, 20.3], [7.599, 5.947, 22.849], [2.865, 10.133, 18.441], [0.602, 5.946, 22.848], [4.109, 5.444, 20.588], [7.562, 11.021, 20.702], [7.82, 3.234, 20.337], [9.369, 9.82, 20.188], [2.353, 7.061, 22.557], [7.631, 6.897, 18.945], [4.096, 9.824, 24.319], [9.35, 4.535, 22.365], [10.878, 6.793, 18.51], [2.752, 6.428, 14.131], [5.569, 2.654, 19.616], [5.007, 4.898, 14.816], [5.94, 7.99, 16.493], [10.655, 3.452, 16.093], [1.877, 10.448, 17.076], [5.784, 8.032, 18.329], [1.344, 7.79, 15.229], [6.054, 5.462, 18.698], [4.204, 2.784, 16.645], [3.557, 4.98, 13.958], [1.01, 4.826, 18.658], [7.085, 9.191, 15.989], [10.08, 2.185, 16.948], [6.94, 1.199, 12.374], [4.446, 8.153, 15.89], [2.158, 4.274, 17.013], [2.72, 10.541, 15.6], [0.855, 0.084, 12.445], [4.891, 2.465, 13.348], [0.817, 9.152, 17.03], [9.345, 2.776, 18.385], [4.104, 1.538, 18.735], [3.639, 1.91, 14.88]]}, "run_times": ["melt and quench of 2 cells with the learned potential PET-MAD, 64 runs (168 atoms): 2,407 to 5,410 s each on 4 vCPUs (AMD EPYC, Intel Xeon).", "r²SCAN relaxation, 128 runs (168 atoms): 108 to 1,601 s each on 16 vCPUs (AMD EPYC, Intel Xeon).", "HSE06 single point, 4 runs (168 atoms): 664 to 1,218 s each on 16 vCPUs (AMD EPYC, Intel Xeon)."]}